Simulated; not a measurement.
{"formula": "NaLi3SiO4", "space_group": "I4_1/a", "property": "point defect", "of": {"defect": "Si on Li's site", "site": ["Li", "16f", 0.03, 0.0895, 0.5632]}, "method": {"name": "HSE06 supercell at one k-point, with the atoms held where r²SCAN left them after a search in PBEsol, and corrected for its size", "program": "VASP 6.6.1, with our DFT code for the band gap and the permittivities, and pydefect 0.10.1 for the correction"}, "notes": ["Only the nearest neighbours are listed, so longer bonds may be left out.", "The remaining notes are on the crystal's structure and ground state.", "The gap in r²SCAN is typically 20 to 30% too narrow, by our tests."], "caution": "Some of these results are doubtful; see the notes after them.", "values": {"host_band_gap_eV": 6.47, "stable_charges": null, "transition_levels": [{"charges": "+3/+1", "above_valence_band_eV": 4.01, "below_conduction_band_eV": 2.47}, {"charges": "+1/0", "above_valence_band_eV": null, "below_conduction_band_eV": null}]}, "structure": {"origin_choice": 2, "cell": {"a": 10.731, "c": 12.571}, "sites": [["Na", "16f", 0.2214, 0.0136, 0.4046], ["Li", "16f", 0.0003, 0.385, 0.3212], ["Li", "16f", 0.0201, 0.092, 0.056], ["Li", "16f", 0.03, 0.0895, 0.5632], ["Si", "16f", 0.0383, 0.0691, 0.8054], ["O", "16f", 0.0397, 0.3982, 0.9138], ["O", "16f", 0.0519, 0.4234, 0.7009], ["O", "16f", 0.0829, 0.4235, 0.1834], ["O", "16f", 0.0951, 0.4138, 0.453]], "relaxed_in": "r²SCAN", "starting_structure": "a measured one from the Crystallography Open Database"}, "ground_state": {"method": "r²SCAN", "program": "our DFT code", "energy_above_hull_meV_per_atom": 0, "magnetic_order": "none"}, "notes_on_the_results": {"notes": ["Charges from +3 to +1 were calculated, in a supercell of 72 atoms whose images lie 9.9 Å apart. There, at one mean-value k-point, away from Γ, VASP relaxed 13 defect structures with PBEsol, and then, with r²SCAN, the best at each charge that the defect held. A relaxation stops, often at its first step in the second functional, once it is predicted to gain under 4 meV more in the first or 8 meV in the second, and that gain is counted. One that runs out of steps may have up to 50 meV left. The size correction (after Kumagai and Oba) uses a static permittivity of 7.4 to 8.1 by axis. Of three sites it is on the one that is lowest at a charge of +3, by 0.67 and 0.90 eV in PBEsol. Its other charges were started only there, and on another site its levels may differ.", "VASP then ran HSE06 on three of the defect's structures and on the perfect cell, with the atoms held. Those are the states that were stable in r²SCAN or might become so, and the hybrid hasn't tested any other charge. The valence-band top is the perfect cell's highest level, moved by r²SCAN's step from its k-point to the true top, and the gap of 6.5 eV is HSE06's by our DFT code.", "The study in r²SCAN has these doubts. No charge more negative than +1 was calculated. The defect may rearrange again to take more carriers, so which of those are stable isn't known. The hybrid ran only on its structures, so a level beside a charge of 0 isn't settled here either.", "As the Fermi level rises through the gap, the defect's charge seems to go from +3 to +1, then 0. (+3/+1) lies 4.01 eV above the valence-band top and 2.47 eV below the conduction-band bottom. It takes more than one electron at once (negative U), and there the charge +2 lies 0.47 eV higher. (+1/0) isn't settled: at a charge of 0, its electron might trap itself in so polar a crystal, and no distortion that would trap it was calculated. It isn't known whether the defect can turn negative.", "Counting from the valence-band top, the study from r²SCAN's energies, in the same gap, has (+3/+1) at 3.98 eV; (+1/0) not settled. Not all of that study's levels are settled.", "At a charge of +3, it has 4 O at 1.63 Å, where Li had 4 O at 1.93 to 2.02 Å. At a charge of +1, it has 3 O at 1.73 to 1.79 Å, where Li had 4 O at 1.93 to 2.02 Å (of which 1 O is now 2.40 Å away), and lies 0.4 Å off the site, and one O atom has moved 1.0 Å off its site.", "HSE06 often makes so wide a gap too narrow, by a few tenths of an eV or, in the widest, by over 2 eV, so levels may lie further from one edge or both than is given, and one just inside the true gap may be missed."], "on_the_method": {"known_error": "This sort of defect wasn't checked systematically, but donors' levels deeper than 0.1 eV were 0.3 eV from measured ones on average, and anion vacancies' 0.5 eV."}}, "run_times": {"this_property": ["Our DFT code, r²SCAN single point (72 atoms, 16 k-points): 7 s on 16 vCPUs (AMD EPYC).", "Our DFT code, HSE06 single point with band energies (72 atoms, 2×2×2 k-mesh, bands at 2 k-points): 4.9 min on 16 vCPUs (AMD EPYC).", "Our DFT code, r²SCAN single point with band energies (72 atoms, 3×3×3 k-mesh, bands at 4 k-points): 11 s on 16 vCPUs (AMD EPYC).", "Our DFT code, r²SCAN DFPT Γ-point phonons, permittivity and Born charges with their ground state (72 atoms, 16 k-points, further k-points of its own for the field's response): 4.5 min on 16 vCPUs (AMD EPYC).", "pydefect, finite-size charge corrections, 19 runs: 2 to 3 s each on 4 vCPUs (AMD EPYC), summing to 52 s.", "Its runs, timed or not, include those on the perfect crystal, and the semilocal search for the defect's structures."]}}